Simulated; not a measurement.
{"formula": "LaMg4Pt2", "space_group": "P4_2/mnm", "property": "Bader charges", "method": {"name": "r²SCAN, with Bader's analysis of the density", "program": "our DFT code", "known_error": "In our tests on over 100 crystals, our DFT code's and VASP's mean charges of an element differed by 0.01 e in the median, and by about 0.3 e at most, in perchlorates, where our DFT code's match a calculation with all the electrons."}, "notes": ["A Bader charge is not an oxidation state: in a salt it's usually smaller, and in an alloy it also counts how the atoms share the space.", "Our own script averages the atoms' charges, and gives any maximum of the density on a bond between two like atoms of a non-metal or metalloid to those atoms.", "Electrons between the atoms, as in an electride, count as an atom's unless the density has a maximum there.", "The values leave out spin–orbit coupling."], "structure": {"cell": {"a": 8.129, "c": 4.43}, "sites": [["La", "2a", 0, 0, 0], ["Mg", "8i", 0.1635, 0.5874, 0], ["Pt", "4f", 0.2698, 0.2698, 0]], "relaxed_in": "r²SCAN", "starting_structure": "a calculated one from the Alexandria database"}, "values": {"mean_charges_e": {"La": 1.54, "Mg": 1.43, "Pt": -3.64}, "mean_basin_volumes_Å3": {"La": 23.8, "Mg": 7.3, "Pt": 46.7}}, "ground_state": {"method": "r²SCAN", "program": "our DFT code", "energy_above_hull_meV_per_atom": 11, "magnetic_order": "none"}, "run_times": {"this_property": ["Our DFT code, r²SCAN single point with Bader charges (14 atoms, 300 k-points): 39 s on 4 vCPUs (AMD EPYC)."]}}